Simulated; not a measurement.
{"formula": "LiScP2O7", "space_group": "P2_1", "property": "Bader charges", "method": {"name": "r²SCAN, with Bader's analysis of the density", "program": "our DFT code", "known_error": "In our tests on over 100 crystals, our DFT code's and VASP's mean charges of an element differed by 0.01 e in the median, and by about 0.3 e at most, in perchlorates, where our DFT code's match a calculation with all the electrons."}, "notes": ["Sites are numbered by element in the order of the structure's list, and are given only where an element's atoms differ by 0.05 e or more.", "A Bader charge is not an oxidation state: in a salt it's usually smaller, and in an alloy it also counts how the atoms share the space.", "Our own script averages the atoms' charges, and gives any maximum of the density on a bond between two like atoms of a non-metal or metalloid to those atoms.", "The remaining notes are on the crystal's structure and ground state.", "The gap in r²SCAN is typically 20 to 30% too narrow, by our tests."], "structure": {"cell": {"a": 4.942, "b": 8.392, "c": 7.066, "beta": 109.56}, "sites": [["Li", "2a", 0.1831, 0, 0.1604], ["Sc", "2a", 0.2142, 0.3543, 0.2321], ["P", "2a", 0.2086, 0.0684, 0.5782], ["P", "2a", 0.4044, 0.676, 0.0325], ["O", "2a", 0.0523, 0.5301, 0.3657], ["O", "2a", 0.1377, 0.1522, 0.3765], ["O", "2a", 0.2025, 0.8185, 0.992], ["O", "2a", 0.2419, 0.5192, 0.0145], ["O", "2a", 0.3988, 0.1974, 0.7364], ["O", "2a", 0.3914, 0.9221, 0.5838], ["O", "2a", 0.3966, 0.1762, 0.0912]], "relaxed_in": "r²SCAN", "starting_structure": "a measured one from the Crystallography Open Database"}, "values": {"mean_charges_e": {"Li": 0.92, "Sc": 2.21, "P": 3.89, "O": -1.56}, "charges_of_unlike_sites_e": {"O1": -1.53, "O2": -1.56, "O3": -1.57, "O4": -1.56, "O5": -1.61, "O6": -1.53, "O7": -1.57}, "mean_basin_volumes_Å3": {"Li": 3.5, "Sc": 8.4, "P": 2.8, "O": 16.8}}, "ground_state": {"method": "r²SCAN", "program": "our DFT code", "energy_above_hull_meV_per_atom": 0, "magnetic_order": "none"}, "run_times": {"this_property": ["Our DFT code, r²SCAN single point with Bader charges (22 atoms, 144 k-points): 16 s on 16 vCPUs (AMD EPYC)."]}}